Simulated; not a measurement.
{"formula": "Li3PO4", "space_group": "Pmn2_1", "property": "large polarons", "method": {"name": "r²SCAN, by Fröhlich's model and Feynman's solution of it, from the band masses, the Born charges and the vibrations at Γ", "program": "dft", "known_error": "In our tests on six simple semiconductors and halides, the electrons' coupling lay within 20% of the value that follows from measurements in five (listed by Devreese, arXiv:cond-mat/0004497) and was half of it in CuCl (whose measured phonon we took from memory), and holes, edges of d or f bands and compounds of Pb, Bi or Po weren't tested."}, "notes": ["Masses are in electron masses, at the polar phonons' energy from each band edge, and α is the Fröhlich coupling. The model leaves out short-range forces, which can trap a carrier whatever its α.", "Here k is in the reciprocal vectors of the cell that is given.", "The remaining notes are on the crystal's structure and ground state.", "The gap in r²SCAN is typically 20 to 30% too narrow, by our tests."], "values": {"electron_frohlich_coupling": 2.14, "electron_polaron_binding_meV": 205, "electron_polaron_mass_m_e": 0.94, "hole_frohlich_coupling": 5.28, "hole_polaron_binding_meV": 532, "hole_polaron_mass_m_e": 18, "mean_longitudinal_polar_phonon_meV": 93}, "structure": {"cell": {"a": 6.086, "b": 5.213, "c": 4.83}, "sites": [["Li", "2a", 0, 0.1581, 0], ["Li", "4b", 0.2473, 0.3272, 0.5009], ["P", "2a", 0, 0.8254, 0.509], ["O", "2a", 0, 0.1065, 0.4072], ["O", "2a", 0, 0.8198, 0.8285], ["O", "4b", 0.2082, 0.6865, 0.4026]], "relaxed_in": "r²SCAN", "starting_structure": "a measured one from the Crystallography Open Database"}, "ground_state": {"method": "r²SCAN", "program": "dft", "energy_above_hull_meV_per_atom": 0, "magnetic_order": "none"}, "notes_on_the_results": {"notes": ["ε∞ is 2.44 and ε₀ is 5.34, and 1/ε∞ − 1/ε₀, as a mean over directions, is 0.222. The longitudinal polar modes that screen most lie between 65 and 140 meV.", "Electrons, at Γ: the conductivity mass is 0.62, and α uses ⟨√m⟩² = 0.62. Summed over the polar modes, α is 2.14, and with a mean phonon of 93 meV the length √(ħ/2mω) is 8.1 Å. The polaron is bound by 205 meV, and its mass is 0.94.", "Holes, at the zone-boundary point k = (0, 0.5, 0): the conductivity mass is 3.7, and α uses ⟨√m⟩² = 3.8. Summed over the polar modes, α is 5.28, and with a mean phonon of 93 meV the length √(ħ/2mω) is 3.3 Å. The polaron is bound by 532 meV, and its mass is 18. So heavy a carrier, with so short a length, may really be a small polaron, which this model doesn't describe. Another valley at a point near k = (0, 0, 0.31), 0.07 eV further from the gap, is left out."]}, "run_times": {"this_property": ["r²SCAN DFPT Γ-point phonons, permittivity and Born charges with their ground state (16 atoms, 72 k-points, further k-points of its own for the field's response): 23 s on 16 vCPUs (AMD EPYC).", "r²SCAN single point with band energies, 5 runs (16 atoms, 72 k-points): from 9 s (bands at 18 k-points) to 15 s (bands at 56 k-points) on 4 vCPUs (AMD EPYC), summing to 60 s.", "Together these used 10 vCPU-minutes."]}}